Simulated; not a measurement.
{"formula": "Pb5(PO4)3Br", "space_group": "P6_3/m", "property": "effective masses", "method": {"name": "r²SCAN without spin–orbit coupling or phonons, as the bare bands' conductivity masses, averaged over each edge's carriers at 300 K", "program": "The DFT code and BoltzTraP2 26.3.1", "known_error": "Without spin–orbit coupling, masses in compounds of Tl, Pb, Bi, Po or At can be far off, and in our tests on two lead chalcogenides were about four times the measured ones or more."}, "notes": ["A carrier's mass is the harmonic mean over directions.", "The distance to the next band is the least at one k-point, among the states within 0.1 eV of the edge.", "Spin–orbit coupling on its heavy atoms can change the masses markedly.", "Coordinates of k are in the reciprocal axes of the conventional cell.", "The remaining notes are on the crystal's structure and ground state.", "The gap in r²SCAN is typically 20 to 30% too narrow, by our tests.", "With spin–orbit coupling a gap in r²SCAN is usually too narrow, so it needn't be nearer the real one than the gap without."], "caution": "The crystal's structure or ground state is in some doubt; see the notes after the results.", "structure": {"cell": {"a": 10.145, "c": 7.323}, "sites": [["Pb", "4f", "1/3", "2/3", 0.0063], ["Pb", "6h", 0.265, 0.0129, 0.25], ["P", "6h", 0.4139, 0.3765, 0.25], ["O", "6h", 0.1345, 0.6465, 0.25], ["O", "6h", 0.5335, 0.1261, 0.25], ["O", "12i", 0.0919, 0.3643, 0.5798], ["Br", "2b", 0, 0, 0]], "relaxed_in": "r²SCAN", "starting_structure": "a calculated one from the Materials Cloud three-dimensional crystals database, as copied in the data set Massive Atomic Diversity"}, "values": {"electron_mass_mₑ": 0.63, "electron_masses_by_direction_mₑ": {"in the ab plane": 0.67, "along c": 0.56}, "electron_density_of_states_mass_mₑ": 0.98, "effective_density_of_conduction_states_at_300_K_per_cm3": 2.4e+19, "conduction_bottom_at": "Γ", "distance_to_the_next_conduction_band_eV": 0.0, "hole_mass_mₑ": 1.8, "hole_masses_by_direction_mₑ": {"in the ab plane": 2.4, "along c": 1.2}, "hole_density_of_states_mass_mₑ": 2.6, "effective_density_of_valence_states_at_300_K_per_cm3": 1.1e+20, "valence_top_at": "near k = (0, 0, 0.39)", "distance_to_the_next_valence_band_eV": 0.0}, "ground_state": {"method": "r²SCAN", "program": "dft", "energy_above_hull_meV_per_atom": 0, "magnetic_order": "none"}, "notes_on_the_results": {"notes": ["Two bands meet at the conduction bottom, to within 5 meV.", "The remaining notes are on the crystal's structure and ground state.", "The ground state's band edges weren't searched for again with spin–orbit coupling, so its gap with that may be too wide."]}, "run_times": {"this_property": ["r²SCAN single point with band energies, 6 runs (42 atoms, 36 k-points): from 15 s (bands at 16 k-points) to 3.5 min (bands at 320 k-points) on 16 vCPUs, summing to 7.6 min.", "BoltzTraP2, band interpolation and Boltzmann transport (42 atoms, 8 bands, 263 irreducible k-points): 9 s on 4 vCPUs (AMD EPYC).", "Together these used 2.0 vCPU-hours."]}}